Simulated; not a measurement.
{"formula": "La2NiSn4", "space_group": "Amm2", "property": "relaxed structure and formation energy", "method": {"name": "r²SCAN", "program": "dft", "known_error": "On alloys and other crystals with few anions or none in our tests, it missed measured formation enthalpies by 0.05 eV per atom and volumes by 1.5% on average. Its competing phases and elements may have used any of our builds. Put on one zero, their energies agreed within 0.13 meV per atom in nine of ten, but about one magnetic run in fifty ended in another state."}, "notes": ["A learned potential took the relaxation's first steps, and DFT finished it. No distortion of lower symmetry was looked for, except any that an order of spins or orbitals brings, so the crystal may be unstable against one.", "The values with spin–orbit coupling rest on a further run, with no atom moved. All the others leave it out.", "The hull is built from a list of measured and predicted phases of these elements, in the same method. Most of those were relaxed by a learned potential and then loosely by DFT, which in a few left the potential's cell as it was.", "In our tests the cohesive energies of 22 transition metals missed by 0.4 eV per atom on average, and a compound carries its elements' errors in proportion.", "The states at the Fermi level are averaged over about 0.1 eV.", "A label such as La1 counts that element's sites, in the structure's order.", "The formation energy is relative to double hcp La, ferromagnetic fcc Ni and grey Sn.", "The relaxed crystal is itself among the listed phases, one from the Materials Project.", "r²SCAN puts grey tin, the reference for Sn, about 0.1 eV per atom too far below white tin, the metal (against the real difference in Mehl et al., arXiv:2010.07168). So a metal's formation energy can be about 0.1 eV too high for each Sn atom, as our fit to measured intermetallics also finds, with a wide scatter. That changes its energy above the hull only where elemental Sn is a competing phase."], "values": {"formation_energy_eV_per_atom": -0.715, "energy_above_hull_meV_per_atom": 0, "cohesive_energy_eV_per_atom": 4.37, "band_gap_eV": 0.0, "states_at_fermi_level_per_eV_per_atom": 0.43, "unenhanced_sommerfeld_coefficient_mJ_per_K2_per_mol_of_atoms": 1.01, "density_g_per_cm3": 7.3, "volume_Å3_per_atom": 26.38, "magnetic_order": "none", "formation_energy_with_spin_orbit_eV_per_atom": -0.717, "band_gap_with_spin_orbit_eV": 0.0, "states_at_fermi_level_with_spin_orbit_per_eV_per_atom": 0.43, "dimensions_of_bonding": 3, "is_polar": true, "nearest_neighbours_Å": {"Ni–Sn": 2.51, "Sn–Sn": 2.91, "La–Sn": 3.35}, "neighbours": {"La1": "10 Sn (8 at 3.35 and 2 at 3.61 Å)", "La2": "10 Sn at 3.36 to 3.65 Å and 4 Ni at 3.54 Å", "Ni": "5 Sn (1 at 2.51, 2 at 2.55 and 2 at 2.58 Å) and 4 La at 3.54 Å", "Sn1 and Sn4": "2 Ni at 2.55 to 2.58 Å (124° apart), 4 Sn at 3.21 Å and 4 La at 3.35 to 3.53 Å", "Sn2": "1 Ni at 2.51 Å, 2 Sn at 2.91 Å and 6 La (4 at 3.36 and 2 at 3.61 Å)", "Sn3": "2 Sn at 2.91 Å (102° apart) and 6 La (4 at 3.35 and 2 at 3.65 Å)"}, "lowest_mixture_of_other_formulas": [{"formula": "La4Ni3Sn8", "space_group": "Pmm2", "share_of_atoms": 0.429, "formation_energy_eV_per_atom": -0.705, "structure_is_from": "the Materials Project"}, {"formula": "La3Ni2Sn7", "space_group": "Cmmm", "share_of_atoms": 0.343, "formation_energy_eV_per_atom": -0.664, "structure_is_from": "the Materials Project"}, {"formula": "La3Sn5", "space_group": "Fdd2", "share_of_atoms": 0.229, "formation_energy_eV_per_atom": -0.801, "structure_is_by_analogy": true}], "energy_above_that_mixture_meV_per_atom": -2}, "structure": {"cell": {"a": 4.516, "b": 4.55, "c": 17.974}, "sites": [["La", "2a", 0, 0, 0], ["La", "2b", 0.5, 0, 0.2125], ["Ni", "2a", 0, 0, 0.7957], ["Sn", "2a", 0, 0, 0.3631], ["Sn", "2a", 0, 0, 0.6558], ["Sn", "2b", 0.5, 0, 0.5534], ["Sn", "2b", 0.5, 0, 0.862]], "relaxed_in": "r²SCAN", "before_relaxation": {"source": "a calculated one from the Materials Project", "space_group": "Amm2", "cell": {"a": 4.529, "b": 4.551, "c": 17.847}, "sites": [["La", "2a", 0, 0, 0], ["La", "2b", 0.5, 0, 0.2116], ["Ni", "2a", 0, 0, 0.7946], ["Sn", "2a", 0, 0, 0.365], ["Sn", "2a", 0, 0, 0.6543], ["Sn", "2b", 0.5, 0, 0.5512], ["Sn", "2b", 0.5, 0, 0.8628]]}}, "notes_on_the_results": {"notes": ["Another structure of this formula, one built by analogy in space group Pnma, lies 1 meV per atom below the crystal, which counts as a tie, and has nearly the same volume.", "No lower state came from starting with parallel or opposed spins."]}, "run_times": {"relaxation_and_ground_state": ["r²SCAN single point, 12 runs: from 7 s (7 atoms, 196 k-points, light settings) to 54 s (14 atoms, 80 k-points, spin-polarised, light settings) on 4 vCPUs, summing to 5.0 min.", "r²SCAN relaxation (7 atoms, 224 k-points, 6 steps): 30 s on 4 vCPUs (AMD EPYC 9R45).", "r²SCAN single point with band energies (7 atoms, 280 k-points, bands at 220 k-points): 48 s on 4 vCPUs (Intel Xeon 6975P-C).", "r²SCAN single point with density of states (7 atoms, 100 k-points, 800-point k-mesh for the density of states): 19 s on 4 vCPUs (AMD EPYC 9R45).", "r²SCAN+SOC single point with density of states (7 atoms, 100 k-points, 800-point k-mesh for the density of states): 59 s on 4 vCPUs (AMD EPYC 9R45).", "Together these used 30 vCPU-minutes."]}}